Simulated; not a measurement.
{"formula": "ZrSnF6", "space_group": "Fm-3m", "property": "phonon-limited carrier mobility", "of": {"carriers": "electrons"}, "method": {"name": "An attempt at the iterated Boltzmann equation with all phonons and electron–phonon matrix elements in PBEsol at the structure given, dipoles and quadrupoles included, on bands that our own script fitted to HSE06's, without spin–orbit coupling", "program": "ABINIT 10.8.3, and our DFT code for HSE06's bands", "known_error": "In our tests it found imaginary phonons in several crystals that exist at 300 K, among them halides of silver and thallium, and cubic perovskites."}, "notes": ["The remaining notes are on the crystal's structure and ground state.", "The gap of a halide in r²SCAN is typically 25 to 35% too narrow, by our tests."], "caution": "Some of these results are doubtful; see the notes after them.", "values": {"drift_mobility_300K_cm2_per_V_s": null}, "structure": {"cell": {"a": 8.829}, "sites": [["Zr", "4a", 0, 0, 0], ["Sn", "4b", 0.5, 0.5, 0.5], ["F", "24e", 0.2285, 0, 0]], "relaxed_in": "r²SCAN", "starting_structure": "a calculated one from the Open Quantum Materials Database"}, "ground_state": {"method": "r²SCAN", "program": "our DFT code", "energy_above_hull_meV_per_atom": 82, "magnetic_order": "none"}, "notes_on_the_results": {"notes": ["No value is given, since the crystal has imaginary phonons in PBEsol at this structure, which wasn't relaxed in PBEsol. The crystal may distort, or be held by its atoms' own motion, or PBEsol may be wrong at this structure.", "The run's numbers follow all the same, and may be far off. Its mobility at 300 K came out at 5.9 cm²/(V s). The imaginary phonons, which reach about 7i meV, are left out of the scattering. Real phonons near zero energy scatter too strongly, since nothing here stiffens them as the atoms' own motion would at 300 K.", "The electrons lie in four valleys at L.", "Averaged over the electrons at 300 K, their conductivity mass is 1.26 mₑ and their density-of-states mass, for all the valleys together, 2.89 mₑ. The mobility and that conductivity mass imply that they lose their momentum every 4.2 fs.", "With PBEsol's gap widened by 1.26 eV to HSE06's, the electronic permittivity is 2.2. The highest phonon has 74 meV.", "With a third as many wavevectors for the carriers, the mobility is 21% higher, so a finer mesh would probably lower it further.", "The electrons are scattered so strongly that they may be trapped as polarons and hop. Their mobility would then be far lower than this.", "The remaining notes are on the crystal's structure and ground state.", "The crystal lies 82 meV per atom above another structure of this formula, a measured one (COD 1567866) in space group P2/c."]}, "run_times": {"this_property": ["ABINIT, PBEsol search for band valleys with its ground state (8 atoms): 6.0 min on 32 vCPUs (AMD EPYC).", "ABINIT, PBEsol DFPT electron–phonon coupling with its ground state and iterative Boltzmann mobilities, completed despite an imaginary phonon (8 atoms, 3×3×3 q-mesh, k-meshes up to 18×18×18 near the band edge): 92 min on 60 vCPUs (AMD EPYC)."]}}